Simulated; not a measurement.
{"formula": "TiIr", "space_group": "P4/mmm", "property": "relaxed structure and formation energy", "method": {"name": "r²SCAN", "program": "dft", "known_error": "On alloys and other crystals with few anions or none in our tests, it missed measured formation enthalpies by 0.05 eV per atom and volumes by 1.5% on average."}, "notes": ["A learned potential took the relaxation's first steps, and DFT finished it. No distortion of lower symmetry was looked for, except any that an order of spins or orbitals brings, so the crystal may be unstable against one.", "The values with spin–orbit coupling rest on a further run, with no atom moved. All the others leave it out.", "The hull is built from a list of measured and predicted phases of these elements, in the same method. Most of those were relaxed by a learned potential and then loosely by DFT, which in a few left the potential's cell as it was.", "In our tests the cohesive energies of 22 transition metals missed by 0.4 eV per atom on average, and a compound carries its elements' errors in proportion.", "The states at the Fermi level are averaged over about 0.1 eV.", "The formation energy is relative to ω-Ti (lower in r²SCAN than its usual form) and fcc Ir.", "A real form can lie above another if it is made at high pressure or temperature. DFT can also misrank two forms, as r²SCAN puts rutile above anatase, and hcp Co above bcc."], "values": {"formation_energy_eV_per_atom": -0.933, "energy_above_hull_meV_per_atom": 24, "cohesive_energy_eV_per_atom": 6.84, "band_gap_eV": 0.0, "states_at_fermi_level_per_eV_per_atom": 0.93, "unenhanced_sommerfeld_coefficient_mJ_per_K2_per_mol_of_atoms": 2.2, "density_g_per_cm3": 13.41, "volume_Å3_per_atom": 14.87, "magnetic_order": "none", "formation_energy_with_spin_orbit_eV_per_atom": -0.927, "band_gap_with_spin_orbit_eV": 0.0, "states_at_fermi_level_with_spin_orbit_per_eV_per_atom": 0.94, "dimensions_of_bonding": 3, "is_polar": false, "nearest_neighbours_Å": {"Ti–Ir": 2.7}, "neighbours": {"Ti": "8 Ir at 2.70 Å and 4 Ti at 2.93 Å [cuboctahedron]", "Ir": "8 Ti at 2.70 Å and 4 Ir at 2.93 Å [cuboctahedron]"}, "lowest_mixture_of_other_formulas": [{"formula": "Ti4Ir3", "space_group": "P-1", "share_of_atoms": 0.5, "formation_energy_eV_per_atom": -0.859, "structure_is_from": "Alexandria"}, {"formula": "Ti3Ir4", "space_group": "P-1", "share_of_atoms": 0.5, "formation_energy_eV_per_atom": -0.93, "structure_is_by_analogy": true}], "energy_above_that_mixture_meV_per_atom": -38}, "measured": ["Measured at an unlisted temperature: a = 2.925 Å and c = 3.446 Å (Transactions of the Metallurgical Society of AIME 245, 389, 1969; COD 1523519). The relaxed volume is 0.8% larger.", "Measured on IrTi (phase not stated): band gap 0 eV (a metal, no gap).", "Measured: volume 15.21 Å³/atom (diffraction)."], "structure": {"cell": {"a": 2.925, "c": 3.475}, "sites": [["Ti", "1a", 0, 0, 0], ["Ir", "1d", 0.5, 0.5, 0.5]], "relaxed_in": "r²SCAN", "before_relaxation": {"source": "a measured one from the Crystallography Open Database", "space_group": "P4/mmm", "cell": {"a": 2.925, "c": 3.446}, "sites": [["Ti", "1a", 0, 0, 0], ["Ir", "1d", 0.5, 0.5, 0.5]]}}, "notes_on_the_results": {"notes": ["The crystal lies 24 meV per atom above another structure of this formula, one from OQMD in space group Cmmm. That structure has a formation energy of −0.957 eV per atom and 14.8 Å³ per atom, and is listed with 4 atoms in its primitive cell. On its own mesh of k-points, that structure's gap is zero in r²SCAN.", "The relaxed crystal is itself among the listed phases, one from the Materials Project, and the Materials Project or the COD lists a sample in its space group.", "No lower state came from starting with parallel or opposed spins."]}, "run_times": {"relaxation_and_ground_state": ["r²SCAN single point, 14 runs: from 2 s (2 atoms, 1,728 k-points, light settings) to 26 s (4 atoms, 864 k-points, spin-polarised, light settings) on 4 vCPUs (AMD EPYC), summing to 2.9 min.", "r²SCAN relaxation, 2 runs (2 atoms): 16 s (2,880 k-points, 6 steps) and 33 s (6,656 k-points, 5 steps) on 4 vCPUs (AMD EPYC).", "r²SCAN single point with band energies (2 atoms, 1,400 k-points, bands at 559 k-points): 4 s on 4 vCPUs (AMD EPYC).", "r²SCAN single point with density of states (2 atoms, 5,324 k-points): 6 s on 4 vCPUs (Intel Xeon 6975P-C).", "r²SCAN+SOC single point with density of states (2 atoms, 5,324 k-points): 24 s on 16 vCPUs (Intel Xeon).", "Together these used 22 vCPU-minutes."]}}